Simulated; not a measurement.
{"formula": "ScVRh2Sb2", "space_group": "Pmn2_1", "property": "refractive index and optical absorption", "method": {"name": "r²SCAN by independent particles, moved to HSE06's gap, without excitons, local fields, phonons or spin–orbit coupling", "program": "dft", "known_error": "In our tests on 54 crystals with direct gaps over 1.2 eV, it missed the refractive index measured below the gap by 3% on average, while Abbe numbers were about a quarter too high, and absorption near the edge was often only half the measured."}, "notes": ["If p, d or f levels of Sb form a band edge, spin–orbit coupling mixes them, which can brighten a weak or forbidden transition, though not one that parity forbids, and can shrink the spread between polarisations.", "The onsets share the error of HSE06's gap. In our tests on 13 compounds of Ru, Rh or Os without moments, to which it gave under 2.3 eV, HSE06's gap was always wider than the measured one, by 0.35 eV on average."], "caution": "The crystal's structure or ground state is in some doubt; see the notes after the results.", "values": {"refractive_index_at_long_wavelengths": 4.19, "electronic_permittivity": 17.6, "refractive_index_at_589_nm": 5.41, "refractive_index_at_589_nm_by_polarisation": {"along a": 5.47, "along b": 5.35, "along c": 5.42}, "birefringence_at_long_wavelengths": 0.032, "birefringence_at_589_nm": 0.117, "abbe_number": null, "onset_of_direct_absorption_at_1_per_μm_eV": 1.51, "onset_above_band_gap_eV": 0.66, "onset_of_direct_absorption_at_10_per_μm_eV": 1.78, "direct_absorption_at_589_nm_per_μm": 38, "efficiency_of_an_ideal_solar_cell_0.5_μm_thick_by_direct_absorption_percent": 15.1}, "structure": {"cell": {"a": 4.366, "b": 8.651, "c": 6.133}, "sites": [["Sc", "2a", 0, 0.125, 0], ["V", "2a", 0, 0.6221, 0.0225], ["Rh", "2a", 0, 0.3892, 0.2792], ["Rh", "2a", 0, 0.8536, 0.2402], ["Sb", "2a", 0, 0.1232, 0.4958], ["Sb", "2a", 0, 0.627, 0.5325]], "relaxed_in": "r²SCAN", "starting_structure": "a calculated one from the Open Quantum Materials Database"}, "ground_state": {"method": "r²SCAN", "program": "dft", "energy_above_hull_meV_per_atom": 0, "magnetic_order": "none"}, "notes_on_the_results": {"notes": ["Every transition is moved up by 0.47 eV, which makes the least direct gap 1.23 eV, as in HSE06. The band gap in HSE06 is 0.85 eV, and without phonons nothing is absorbed between the two.", "The transition across r²SCAN's least direct gap, at Γ, is forbidden or nearly so: its Kane energy 2|p|²/m is under 0.01 eV. The first transition at that point whose mean Kane energy is 1 eV or more lies 1.59 eV higher.", "Some polarisation reaches 1 per μm at 1.43 eV, and at 1.58 eV all of them do, a spread of 0.15 eV. By axis, it is first reached at 1.43 eV along a, 1.58 eV along b and 1.55 eV along c.", "Up to 8 eV, the mean ε₂, smoothed by 0.1 eV, has a peak of 27 at 2.5 eV.", "Light of 589 nm lies above the direct gap, so the index there is the real part of a complex one, which we haven't tested and which can change fast with the wavelength. The mean index doesn't rise from 656 nm to 486, where it is 5.85 and 4.83, so it has no Abbe number.", "Sunlight (AM1.5G) offers 52.3 mA/cm² above the band gap of 0.85 eV, of which a film 500 nm thick on a mirror, with no reflection at its front, absorbs 29.7 by direct transitions. With only the radiative loss of a perfect absorber with that gap, a film's efficiency would be 15.1%. With so indirect a gap a real film also absorbs with a phonon's help, as silicon does, and could be far more efficient.", "The remaining notes are on the crystal's structure and ground state.", "In r²SCAN, a gap as narrow as this crystal's is often half the real one, or less."]}, "run_times": {"this_property": ["HSE06 single point with band energies (12 atoms, 90 k-points, bands at 8 k-points): 45 s on 16 vCPUs (AMD EPYC).", "r²SCAN single point with independent-particle optics (12 atoms, 140 k-points, 70-point k-mesh for the optics, 174 bands, k·p interpolation between the k-points): 2.2 min on 4 vCPUs (AMD EPYC).", "r²SCAN single point with independent-particle optics (12 atoms, 140 k-points, 1 k-point for the optics, 58 empty bands): 58 s on 4 vCPUs (AMD EPYC).", "Together these used 25 vCPU-minutes."]}}